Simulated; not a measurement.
{"formula": "Pb3ZrTi2O9", "space_group": "Cm", "property": "surface energy and band edges", "of": {"face": "(1 1 -2)", "terminations": ["half a plane of O, with TiO at 0.51 Å beneath it as cut", "half a plane of O, with PbTiO at 0.50 Å beneath it as cut"]}, "method": {"name": "r²SCAN on a slab", "program": "dft"}, "notes": ["The cut leaves half of one plane on each side, and a face that ends in a whole plane can have very different values.", "The slab's two sides differ, so its energy and stress are their means, and any pair of numbers is in the order of the terminations.", "The slab is bare and stoichiometric. A learned potential (PET-OMat) chose its cut.", "The values leave out spin–orbit coupling.", "The remaining notes are on the crystal's structure and ground state.", "The gap in r²SCAN is typically 20 to 30% too narrow, by our tests."], "caution": "Some of these results are doubtful; see the notes after them.", "structure": {"cell": {"a": 10.277, "b": 5.603, "c": 7.035, "beta": 85.87}, "sites": [["Pb", "2a", 0, 0, 0], ["Pb", "2a", 0.3346, 0, 0.3257], ["Pb", "2a", 0.6577, 0, 0.6918], ["Zr", "2a", 0.976, 0, 0.4957], ["Ti", "2a", 0.3055, 0, 0.8242], ["Ti", "2a", 0.6511, 0, 0.1651], ["O", "2a", 0.1192, 0, 0.6615], ["O", "2a", 0.4409, 0, -0.0332], ["O", "2a", 0.7878, 0, 0.3039], ["O", "4b", 0.0345, 0.2623, 0.297], ["O", "4b", 0.1962, 0.2527, -0.0254], ["O", "4b", 0.358, 0.2449, 0.6414]], "relaxed_in": "r²SCAN", "starting_structure": "a calculated one from the Materials Project", "slab": {"atoms": 180, "thickness_A": 16.9, "surface_cell": {"a": 5.85, "b": 24.89, "gamma": 99.2}}}, "values": {"mean_surface_energy_J_per_m2": null, "ionisation_energy_eV": null, "electron_affinity_eV": null}, "ground_state": {"method": "r²SCAN", "program": "dft", "energy_above_hull_meV_per_atom": 20, "magnetic_order": "none"}, "notes_on_the_results": {"notes": ["As cut, the slab has an electric field inside, from a polar cut or from charge that passes between its sides, and it wasn't relaxed. Another termination of this face needn't have one. Such a field tilts a slab's levels, and makes its energy depend on its thickness. So its figures are unreliable, and none is given as a value.", "The cut breaks 13.9 Pb–O (2.46 to 2.88 Å), 4.9 Ti–O (1.77 to 2.05 Å) and 2.8 Zr–O (2.09 Å) bonds per nm², besides 2.8 Pb–O (2.94 to 2.95 Å) contacts, for the two new faces together."], "on_the_method": {"known_error": "None applies, since it gives no value."}}, "run_times": {"this_property": ["The learned potential PET-OMat, first guess at the structure, which DFT may not use (15 atoms): 10 s on 4 vCPUs (Intel Xeon).", "The learned potential PET-OMat, screening and relaxations of candidate slabs, 6 runs (at most 128 atoms): from 49 s (1 face) to 21 min (13 faces) on 16 vCPUs, summing to 37 min.", "r²SCAN single point, 25 runs: from 14 s (30 atoms, 36 k-points) to 13 min (150 atoms, 35 k-points, cell with vacuum) on 16 vCPUs, summing to 68 min.", "r²SCAN single point, 4 runs (15 atoms): from 19 s (72 k-points) to 25 s (84 k-points) on 4 vCPUs (AMD EPYC), summing to 84 s.", "r²SCAN single point (180 atoms, 30 k-points, cell with vacuum): 11 min on 32 vCPUs (Intel Xeon).", "r²SCAN single point with band energies, 2 runs (15 atoms, bands at 1 k-point): 11 s (36 k-points) and 15 s (48 k-points) on 4 vCPUs (AMD EPYC).", "HSE06 single point with band energies (15 atoms, 48 k-points, bands at 4 k-points): 28 s on 16 vCPUs (AMD EPYC).", "Together these used 35 vCPU-hours.", "These runs were for 9 cuts of its faces together."]}}